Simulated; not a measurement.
{"formula": "Cu2CoTeO6", "space_group": "C2/c", "property": "band gap", "method": {"name": "HSE06, without phonons or spin–orbit coupling", "program": "dft", "known_error": "In our tests on 44 magnetic insulators of 3d metals, HSE06 missed the measured gap, mostly an edge of absorption, by 0.7 eV on average, and was usually too wide."}, "notes": ["The least direct gap is taken within one spin.", "HSE06 can hold up moments and open a false gap in a compound that is really a metal, as many with one d electron or a mixed valence are.", "HSE06 with spin–orbit coupling isn't set up here for magnets.", "Spin–orbit coupling, which is left out, may change this gap.", "Coordinates of k are in the reciprocal axes of the conventional cell.", "The remaining notes are on the crystal's structure and ground state.", "r²SCAN binds monovalent Cu in oxides too weakly against divalent Cu and the metal, by about 0.1 eV for each Cu atom in our test against measurement. So it makes Cu₂O unstable against CuO and Cu, though the real one is stable.", "r²SCAN+U can choose the wrong magnetic order, or give one to a crystal that really has none."], "caution": "The crystal's structure or ground state is in some doubt; see the notes after the results.", "values": {"band_gap_eV": 1.55, "gap_type": "between opposite spins", "valence_top_at": "zone-boundary point k = (1, 0, 0)", "conduction_bottom_at": "Γ", "least_direct_gap_eV": 1.95, "least_direct_gap_at": "Γ", "band_gap_with_spin_orbit_eV": null, "sizes_of_the_largest_moments_within_atomic_spheres_μB": {"Co": 2.56, "Cu": 0.75}}, "structure": {"cell": {"a": 9.915, "b": 9.058, "c": 5.178, "beta": 105.32}, "sites": [["Cu", "8f", 0.1996, 0.1008, 0.3588], ["Co", "4e", 0, 0.4134, 0.25], ["Te", "4e", 0, 0.7672, 0.25], ["O", "8f", 0.1088, 0.4035, 0.6529], ["O", "8f", 0.1078, 0.2549, 0.1157], ["O", "8f", 0.121, 0.0911, 0.6569]], "relaxed_in": "r²SCAN+U (U = 2.3 eV on Co)", "starting_structure": "a calculated one from the Alexandria database"}, "ground_state": {"method": "r²SCAN+U", "program": "dft", "energy_above_hull_meV_per_atom": 98, "band_gap_eV": 0.0, "band_gap_with_spin_orbit_eV": 0.0, "magnetic_order": "ferrimagnetic"}, "notes_on_the_results": {"notes": ["The valence top is in the minority spin, and the conduction bottom in the other.", "The structure was relaxed as a metal's, since r²SCAN+U leaves it no gap.", "The remaining notes are on the crystal's structure and ground state.", "The gap depends on the magnetic order: on the k-points of the final runs in r²SCAN+U, an order with opposed spins at +4.6 meV per Cu or Co atom has a gap of about 0.3 eV, where the given order has none.", "The crystal comes out as a metal with its U, which suits insulators: a U favours moments, and an order of charges or orbitals that would open a gap can be missed."]}, "run_times": {"this_property": ["HSE06 single point with band energies, 2 runs (20 atoms, 75 k-points, spin-polarised): 2.0 min (bands at 5 k-points) and 2.4 min (bands at 7 k-points) on 16 vCPUs (AMD EPYC)."]}}